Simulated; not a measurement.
{"formula": "Eu(NH3)2(BH4)2", "space_group": "Pbcn", "property": "Mössbauer parameters", "of": {"nucleus": "151Eu"}, "method": {"name": "r²SCAN+rVV10", "program": "dft", "known_error": "In our tests its isomer shifts missed 26 measured ones by 1.3 mm/s on average, of a range of 14."}, "notes": ["The parameters are for atoms at rest. Velocities are for the γ ray of 21.54 keV. The coupling is eQVzz, for the ground level's tabulated quadrupole moment Q of +903 mb (Stone, IAEA, INDC(NDS)-0833, 2021).", "The isomer shift is against EuF₃, from the density at the nucleus by a straight line that is fitted to the measured shifts of 26 sites. It spreads the shifts of Eu(II) about half as widely again as they are measured. For Eu(III) it has held only in oxides and a fluoride. Beside Cl and Br, r²SCAN left that ion partly divalent, and its shift 4 mm/s too low. We haven't compared this nucleus's calculated couplings with measured ones.", "Spin–orbit coupling is left out, which can move the gradients at and beside Eu. In our tests it moved some heavy elements' by next to nothing, and Bi's in Bi₂Se₃ by over half.", "The gradients are those of the magnetic state, whose order, uneven filling of the orbitals or slight distortion can give a site a gradient or an asymmetry that the structure's symmetry forbids.", "The remaining notes are on the crystal's structure and ground state.", "r²SCAN can make the volume of a compound of divalent Eu 5% too small.", "r²SCAN puts europium's filled 4f states too high, so the real gap may be much wider than r²SCAN's.", "r²SCAN+rVV10 can choose the wrong magnetic order, or give one to a crystal that really has none."], "caution": "The crystal's structure or ground state is in some doubt; see the notes after the results.", "structure": {"cell": {"a": 6.536, "b": 8.233, "c": 12.366}, "sites": [["N", "8d", 0.2555, 0.2432, 0.0823], ["H", "8d", 0.0941, 0.45, 0.3913], ["H", "8d", 0.1114, 0.0199, 0.394], ["H", "8d", 0.1052, 0.2955, 0.609], ["H", "8d", 0.1715, 0.3314, 0.8368], ["H", "8d", 0.2207, 0.1707, 0.0183], ["H", "8d", 0.2207, 0.1452, 0.5496], ["H", "8d", 0.2432, 0.0249, 0.7522], ["Eu", "4c", 0, 0.2409, 0.25], ["B", "8d", 0.2262, 0.4734, 0.8442]], "relaxed_in": "r²SCAN+rVV10", "starting_structure": "a guess, made by putting other elements into another crystal's structure, and relaxing or resizing it with learned potentials"}, "values": {"sites": {"Eu": {"isomer_shift_mm_per_s": -13.6, "quadrupole_coupling_mm_per_s": -17.44, "Vzz_1e21_V_per_m2": -13.9, "asymmetry": 0.43, "Vzz_axis": "towards a neighbouring N"}}}, "ground_state": {"method": "r²SCAN+rVV10", "program": "dft", "energy_above_hull_meV_per_atom": 0, "magnetic_order": "ferromagnetic", "kind_of_order_is_decided_in_this_method": false}, "notes_on_the_results": {"notes": ["No hyperfine field is given, since in our tests at Eu and Gd its contact part was 3 to 8 times the whole measured field.", "The remaining notes are on the crystal's structure and ground state.", "The magnetic order is undecided, since the lowest states are too close to rank with confidence."]}, "run_times": {"this_property": ["r²SCAN+rVV10 single point with electric field gradients (76 atoms, 72 k-points, spin-polarised): 99 s on 16 vCPUs (Intel Xeon)."]}}